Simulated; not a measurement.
{"formula": "NiCuAs2", "space_group": "P-3m1", "property": "relaxed structure and formation energy", "method": {"name": "r²SCAN", "program": "dft", "known_error": "On compounds other than oxides and halides in our tests, it missed measured formation enthalpies by 0.06 eV per atom and volumes by 1.6% on average. Its competing phases and elements may have used any of our builds. Put on one zero, their energies agreed within 0.13 meV per atom in nine of ten, but about one magnetic run in fifty ended in another state."}, "notes": ["A learned potential took the relaxation's first steps, and DFT finished it. No distortion of lower symmetry was looked for, except any that an order of spins or orbitals brings, so the crystal may be unstable against one.", "The hull is built from a list of measured and predicted phases of these elements, in the same method. Most of those were relaxed by a learned potential and then loosely by DFT, which in a few left the potential's cell as it was.", "In our tests the cohesive energies of 22 transition metals missed by 0.4 eV per atom on average, and a compound carries its elements' errors in proportion.", "The states at the Fermi level are averaged over about 0.1 eV.", "The formation energy is relative to ferromagnetic fcc Ni, fcc Cu and black As (not its usual form).", "Our list of phases has no other structure of this formula, so none was compared."], "values": {"formation_energy_eV_per_atom": -0.154, "energy_above_hull_meV_per_atom": 56, "cohesive_energy_eV_per_atom": 3.73, "band_gap_eV": 0.0, "states_at_fermi_level_per_eV_per_atom": 0.34, "unenhanced_sommerfeld_coefficient_mJ_per_K2_per_mol_of_atoms": 0.8, "density_g_per_cm3": 7.51, "volume_Å3_per_atom": 15.04, "magnetic_order": "none", "dimensions_of_bonding": 3, "is_polar": false, "nearest_neighbours_Å": {"Ni–As": 2.41, "Ni–Cu": 2.5}, "neighbours": {"Ni": "6 As at 2.41 Å and 2 Cu at 2.50 Å [NiAs₆ octahedron, angles 79 to 101°]", "Cu": "2 Ni at 2.50 Å and 6 As at 2.57 Å [CuAs₆ octahedron]", "As": "3 Ni at 2.41 Å and 3 Cu at 2.57 Å"}, "shortest_distances_of_other_pairs_Å": {"Ni–Ni": 3.73, "Cu–Cu": 3.73}, "lowest_mixture_of_other_formulas": [{"formula": "NiAs2", "space_group": "Pnnm", "share_of_atoms": 0.75, "formation_energy_eV_per_atom": -0.28, "structure_is_from": "the Materials Project"}, {"formula": "Cu", "share_of_atoms": 0.25}], "energy_above_that_mixture_meV_per_atom": 56}, "structure": {"cell": {"a": 3.73, "c": 4.992}, "sites": [["Ni", "1a", 0, 0, 0], ["Cu", "1b", 0, 0, 0.5], ["As", "2d", "1/3", "2/3", 0.2185]], "relaxed_in": "r²SCAN", "before_relaxation": {"source": "a calculated one from the Alexandria database", "space_group": "P-3m1", "cell": {"a": 3.78, "c": 5.014}, "sites": [["Ni", "1a", 0, 0, 0], ["Cu", "1b", 0, 0, 0.5], ["As", "2d", "1/3", "2/3", 0.2172]]}}, "notes_on_the_results": {"notes": ["Through its 6 As, Ni shares faces with 2 Cu, edges with 6 Ni, and corners with 12 Cu. Through its 6 As, Cu shares faces with 2 Ni, edges with 6 Cu, and corners with 12 Ni.", "The relaxed crystal is itself among the listed phases, one built by analogy.", "No lower state came from starting with parallel or opposed spins."]}, "run_times": {"relaxation_and_ground_state": ["The learned potential PET-OMat, first guess at the structure, which DFT may not use (4 atoms): 12 s on 4 vCPUs (AMD EPYC).", "r²SCAN single point, 8 runs: from 6 s (4 atoms, 144 k-points, spin-polarised) to 14 s (8 atoms, 400 k-points, spin-polarised, light settings) on 4 vCPUs (AMD EPYC), summing to 67 s.", "r²SCAN single point, 2 runs (8 atoms, spin-polarised, light settings): 9 s (350 k-points) and 11 s (432 k-points) on 16 vCPUs (AMD EPYC).", "r²SCAN relaxation (4 atoms, 800 k-points, 5 steps): 11 s on 4 vCPUs (AMD EPYC).", "r²SCAN relaxation (4 atoms, 3,888 k-points, 6 steps): 15 s on 16 vCPUs (AMD EPYC).", "r²SCAN single point with band energies (4 atoms, 864 k-points, bands at 389 k-points): 17 s on 4 vCPUs (AMD EPYC).", "Together these used 16 vCPU-minutes."]}}